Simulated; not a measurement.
{"formula": "CuV4S8", "space_group": "F-43m", "property": "relaxed structure and formation energy", "method": {"name": "r²SCAN", "program": "dft", "known_error": "On magnetic metals in our tests, it missed measured formation enthalpies by 0.08 eV per atom and volumes by 2% on average. Its competing phases and elements may have used one too. Put on one zero, their energies agreed within 0.13 meV per atom in nine of ten, but about one magnetic run in fifty ended in another state."}, "notes": ["A learned potential took the relaxation's first steps, and DFT finished it. No distortion of lower symmetry was looked for, except any that an order of spins or orbitals brings, so the crystal may be unstable against one.", "The hull is built from a list of measured and predicted phases of these elements, in the same method. Most of those were relaxed by a learned potential and then loosely by DFT, which in a few left the potential's cell as it was.", "In our tests the cohesive energies of 22 transition metals missed by 0.4 eV per atom on average, and a compound carries its elements' errors in proportion.", "The states at the Fermi level are averaged over about 0.1 eV.", "A label such as S1 counts that element's sites, in the structure's order.", "The formation energy is relative to fcc Cu, bcc V and orthorhombic S₈.", "Our list of phases has no other structure of this formula, so none was compared.", "Without a U, r²SCAN can turn an insulating sulfide or selenide with moments into a metal, as r²SCAN did GaV₄S₈ in our tests, though most such metals had no gap in HSE06 either.", "r²SCAN can give a metal moments that are too large, or that the real one lacks, and can choose the wrong order."], "structure": {"cell": {"a": 9.677}, "sites": [["Cu", "4a", 0, 0, 0], ["V", "16e", 0.3873, 0.3873, 0.3873], ["S", "16e", 0.1338, 0.1338, 0.1338], ["S", "16e", 0.6264, 0.6264, 0.6264]], "relaxed_in": "r²SCAN", "before_relaxation": {"source": "a calculated one from the Alexandria database", "space_group": "F-43m", "cell": {"a": 9.666}, "sites": [["Cu", "4a", 0, 0, 0], ["V", "16e", 0.3878, 0.3878, 0.3878], ["S", "16e", 0.1345, 0.1345, 0.1345], ["S", "16e", 0.6275, 0.6275, 0.6275]]}}, "values": {"formation_energy_eV_per_atom": -1.025, "energy_above_hull_meV_per_atom": 6, "cohesive_energy_eV_per_atom": 4.58, "band_gap_eV": 0.0, "states_at_fermi_level_per_eV_per_atom": 0.67, "unenhanced_sommerfeld_coefficient_mJ_per_K2_per_mol_of_atoms": 1.58, "density_g_per_cm3": 3.84, "volume_Å3_per_atom": 17.43, "magnetic_order": "ferromagnetic", "kind_of_order_is_decided_in_this_method": true, "net_moment_μB_per_formula_unit": 5.17, "dimensions_of_bonding": 3, "is_polar": false, "nearest_neighbours_Å": {"Cu–S": 2.24, "V–S": 2.32}, "neighbours": {"Cu": "4 S at 2.24 Å [CuS₄ tetrahedron]", "V": "6 S (3 at 2.32 and 3 at 2.47 Å) and 3 V at 3.09 Å [VS₆ octahedron, angles 80 to 96°]", "S1": "1 Cu at 2.24 Å and 3 V at 2.47 Å", "S2": "3 V at 2.32 Å"}, "lowest_mixture_of_other_formulas": [{"formula": "V5S8", "space_group": "C2/m", "share_of_atoms": 0.667, "formation_energy_eV_per_atom": -1.2, "structure_is_from": "the Materials Project"}, {"formula": "Cu3VS4", "space_group": "P-43m", "share_of_atoms": 0.205, "formation_energy_eV_per_atom": -0.718, "structure_is_from": "the Materials Project"}, {"formula": "VS4", "space_group": "C2/c", "share_of_atoms": 0.128, "formation_energy_eV_per_atom": -0.657, "structure_is_from": "the Materials Project"}], "energy_above_that_mixture_meV_per_atom": 6}, "notes_on_the_results": {"notes": ["Through its 4 S, Cu shares corners with 12 V. Through its 6 S, V shares edges with 6 V, and corners with 3 Cu.", "The relaxed crystal is itself among the listed phases, one from Alexandria."]}, "run_times": {"relaxation_and_ground_state": ["The learned potential PET-OMat, first guess at the structure, which DFT may not use (13 atoms): 9 s on 4 vCPUs (Intel Xeon).", "r²SCAN single point, 11 runs (13 atoms): from 11 s (6×6×6 k-mesh, light settings) to 39 s (5×5×5 k-mesh, spin-polarised, light settings) on 4 vCPUs (AMD EPYC), summing to 4.0 min.", "r²SCAN single point, 4 runs (spin-polarised): from 16 s (26 atoms, 108 k-points, light settings) to 28 s (26 atoms, 216 k-points) on 16 vCPUs (AMD EPYC), summing to 91 s.", "r²SCAN relaxation, 2 runs (spin-polarised): 16 s (13 atoms, 6×6×6 k-mesh, 6 steps) and 32 s (26 atoms, 96 k-points, 5 steps) on 16 vCPUs (AMD EPYC).", "r²SCAN single point, 3 runs (spin-polarised, light settings): from 27 s (13 atoms, 5×5×5 k-mesh) to 34 s (26 atoms, 108 k-points) on 16 vCPUs (AMD EPYC), summing to 94 s.", "r²SCAN single point with band energies, 2 runs (13 atoms, 432 k-points, spin-polarised): 11 s (bands at 9 k-points) and 17 s (bands at 45 k-points) on 16 vCPUs (AMD EPYC).", "Together these used 86 vCPU-minutes."]}}